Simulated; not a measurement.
{"formula": "Y2Te3", "space_group": "C2/m", "property": "large polarons", "method": {"name": "r²SCAN+rVV10, by Fröhlich's model and Feynman's solution of it, from the band masses, the Born charges and the vibrations at Γ, with the response to a field in r²SCAN", "program": "dft", "known_error": "In our tests on six simple semiconductors and halides, the electrons' coupling lay within 20% of the value that follows from measurements in five (listed by Devreese, arXiv:cond-mat/0004497) and was half of it in CuCl (whose measured phonon we took from memory), and holes, edges of d or f bands and compounds of Pb, Bi or Po weren't tested."}, "notes": ["Spin–orbit coupling is left out. Where an edge is made of the levels of Te, other than s levels, it can change that carrier's mass severalfold, and the other values change with the mass.", "Masses are in electron masses, at the polar phonons' energy from each band edge, and α is the Fröhlich coupling. The model leaves out short-range forces, which can trap a carrier whatever its α.", "Here k is in the reciprocal vectors of the cell that is given.", "The remaining notes are on the crystal's structure and ground state.", "Without spin–orbit coupling, a narrow gap in r²SCAN+rVV10 of a compound of Sb, Te, Hg or Tl can be too wide as well as too narrow.", "With spin–orbit coupling a gap in r²SCAN+rVV10 is usually too narrow, so it needn't be nearer the real one than the gap without."], "caution": "Some of these results are doubtful; see the notes after them.", "values": {"electron_frohlich_coupling": null, "electron_polaron_binding_meV": null, "electron_polaron_mass_m_e": null, "hole_frohlich_coupling": 0.945, "hole_polaron_binding_meV": 22, "hole_polaron_mass_m_e": 0.47, "mean_longitudinal_polar_phonon_meV": 23}, "structure": {"cell": {"a": 7.514, "b": 13.009, "c": 7.502, "beta": 109.52}, "sites": [["Y", "2a", 0, 0, 0], ["Y", "2d", 0, 0.5, 0.5], ["Y", "4g", 0, 0.334, 0], ["Te", "4i", 0.2488, 0, 0.7458], ["Te", "8j", 0.2493, 0.3335, 0.7486]], "relaxed_in": "r²SCAN+rVV10", "starting_structure": "a calculated one from the Alexandria database"}, "ground_state": {"method": "r²SCAN+rVV10", "program": "dft", "energy_above_hull_meV_per_atom": 0, "magnetic_order": "none"}, "notes_on_the_results": {"notes": ["ε∞ is 8.27 and ε₀ is 16.9, and 1/ε∞ − 1/ε₀, as a mean over directions, is 0.0618. The longitudinal polar modes that screen most lie between 20 and 25 meV.", "Electrons, at the zone-boundary point k = (0, 1, 0): the conductivity mass is 0.33, and α uses ⟨√m⟩² = 0.38. Summed over the polar modes, α is 0.93, and with a mean phonon of 23 meV the length √(ħ/2mω) is 21.0 Å. The polaron is bound by 21.6 meV, and its mass is 0.40. With the band's anisotropy, the coupling is taken to add to the polaron's mass as α = 1.11 would in a round band. By direction and band, the masses run from about 0.23 to 1.6 or more, so one mass stands for them only roughly. None of these numbers for the electrons counts as a value, since in r²SCAN+rVV10 another valley at the zone-boundary point k = (0.5, 0.5, −0.5), or a flat stretch of the band, lies within 0.05 eV of their edge, and the model leaves that out.", "Holes, at Γ: the conductivity mass is 0.39, and α uses ⟨√m⟩² = 0.39, over 3 bands. Summed over the polar modes, α is 0.95, and with a mean phonon of 23 meV the length √(ħ/2mω) is 20.6 Å. The polaron is bound by 22.0 meV, and its mass is 0.47. With the band's anisotropy, the coupling is taken to add to the polaron's mass as α = 1.05 would in a round band. By direction and band, the masses run from about 0.15 to 0.69 or more, so one mass stands for them only roughly.", "With so narrow a calculated gap, ε∞ and a light band's mass can be far off, and the polarons' values with them."]}, "run_times": {"this_property": ["r²SCAN+rVV10 finite-difference Γ-point phonons with their ground state (10 atoms, 40 k-points): 76 s on 16 vCPUs (Intel Xeon).", "r²SCAN DFPT permittivity and Born charges with their ground state (10 atoms, 40 k-points, 192-point k-mesh for the density and further k-points of its own for the field's response): 89 s on 16 vCPUs (AMD EPYC).", "r²SCAN+rVV10 single point with band energies, 4 runs (10 atoms, 4×4×4 k-mesh): from 8 s (bands at 105 k-points) to 15 s (bands at 25 k-points) on 16 vCPUs, summing to 44 s.", "r²SCAN+rVV10 single point with band energies (10 atoms, 4×4×4 k-mesh, bands at 17 k-points): 22 s on 4 vCPUs (AMD EPYC).", "Together these used 57 vCPU-minutes."]}}